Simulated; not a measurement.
{"formula": "V2Rh2Pd", "space_group": "P4/mbm", "property": "orbital make-up of the electronic states", "method": {"name": "r²SCAN, with Löwdin's projections of the states", "program": "our DFT code", "known_error": "In our tests on 61 crystals, our DFT code and VASP agreed within 0.05 eV on a centre and 1 point on a share nine times in ten, but another choice of orbitals often changes a share by 10 to 60% of itself, and typically moves a centre by 0.1 eV, or by 0.3 for an early metal's d and 0.7 for a metal's p."}, "notes": ["Our DFT code projects the states on free atoms' orbitals, made orthogonal by Löwdin's method, and our own script averages over energy, so counts and shares are approximate.", "A shell's centre is the mean energy of the middle 80% of its filled states, over all its element's atoms, and its marks are the means around their 10% and 90% points. Its count includes its share of the bonds, so a formally empty shell has one too.", "Energies are from the Fermi level, and states are counted down to −12 eV, or −17 for V 3d. A shell may have gaps between its marks, so its centre is a mean and needn't be a level. Weight in a distant band can pull a mark far out, and the centre too.", "Densities of states are of both spins, and are converged to about 5%, except beside narrow peaks and in dips. Those at the Fermi level are averaged over about 0.1 eV, so beside a steep edge they take in its tail.", "The rest of the states lies in shells that aren't named, such as most elements' outer s, or in no orbital, as between the atoms. Most metals' empty p shells aren't projected on, so their neighbours' counts and shares take in part of that weight."], "caution": "The crystal's structure or ground state is in some doubt; see the notes after the results.", "values": {"filled_shells": {"V 3d": {"electrons_per_atom": 3.8, "centre_eV": -2.23, "lower_mark_eV": -4.9, "upper_mark_eV": -0.3}, "Rh 4d": {"electrons_per_atom": 8.2, "centre_eV": -3.54, "lower_mark_eV": -5.2, "upper_mark_eV": -1.6}, "Pd 4d": {"electrons_per_atom": 9.3, "centre_eV": -2.94, "lower_mark_eV": -4.7, "upper_mark_eV": -1.3}}, "states_at_the_fermi_level_per_eV_per_atom": 0.71, "mean_states_per_eV_per_atom_in_ranges_from_the_fermi_level": {"−1.5 to 0 eV": 0.86, "−0.3 to 0 eV": 0.69, "0 to 0.3 eV": 0.9, "0 to 1.5 eV": 1.24}, "shares_at_the_fermi_level_percent": {"V 3d": 62, "Rh 4d": 18, "Pd 4d": 9, "the rest": 11}, "states_at_the_fermi_level_per_eV_per_atom_of_its_element": {"V 3d": 1.1, "Rh 4d": 0.32, "Pd 4d": 0.33}}, "structure": {"cell": {"a": 7.145, "c": 2.781}, "sites": [["V", "4g", 0.165, 0.665, 0], ["Rh", "4h", 0.3661, 0.8661, 0.5], ["Pd", "2b", 0, 0, 0.5]], "relaxed_in": "r²SCAN", "starting_structure": "a calculated one from the Alexandria database"}, "ground_state": {"method": "r²SCAN", "program": "our DFT code", "energy_above_hull_meV_per_atom": 104, "magnetic_order": "antiferromagnetic", "kind_of_order_is_decided_in_this_method": false}, "notes_on_the_results": {"notes": ["Within 1.5 eV of the Fermi level the density of states, per eV and atom and averaged over about 0.1 eV, is highest (1.72) at the upper end of that range. Within 1.5 eV of the Fermi level it is lowest (0.67) at −0.10 eV.", "The remaining notes are on the crystal's structure and ground state.", "The magnetic order is undecided, since the lowest states are too close to rank with confidence. Only some starts reach its moments, and DFT often gives such a metal moments that the real one lacks, so this one's may not be real."]}, "run_times": {"this_property": ["Our DFT code, r²SCAN single point with density of states (20 atoms, 208 k-points, 1,176-point k-mesh for the density of states, spin-polarised): 7.2 min on 16 vCPUs (Intel Xeon)."]}}